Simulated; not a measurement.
{"formula": "Ba3Cu2Al2F16", "space_group": "P2_1", "property": "infrared spectrum", "method": {"name": "r²SCAN, from the harmonic vibrations at Γ and the Born charges, with those charges from Berry phases, and with the electronic permittivity in HSE06", "program": "dft", "known_error": "In our tests of r²SCAN on 200 measured infrared and Raman lines of 41 crystals, half of the frequencies were within 1.6% and nine in ten within 7%, soft ones worst, but no intensity was compared with a measurement; none of those tests was on a magnet."}, "notes": ["In our tests HSE06's electronic permittivity was 5% below the measured one in MnO, and 7 to 25% below PBEsol+U's in four oxides.", "By symmetry, the optical modes are 68A + 67B, seen in both Raman and infrared spectra.", "Only a few kinds of bond are examined in naming a mode's motion, so it may also stretch others.", "The lines are at their harmonic, transverse frequencies. Stability away from Γ wasn't calculated. Intensities are areas, averaged over directions and for a mole of the formula as it's written. A relative one has the largest as 100. Brackets give the direction of the field that is absorbed. Only the main shares of the kinetic energy are given.", "The remaining notes are on the crystal's structure and ground state.", "r²SCAN can choose the wrong magnetic order, or give one to a crystal that really has none."], "caution": "Some of these results are doubtful; see the notes after them.", "values": {"infrared_active_lines": 135, "strongest_line_cm-1": 606, "its_intensity_km_per_mol": 490, "total_intensity_km_per_mol": 5877, "highest_polar_longitudinal_frequency_cm-1": 725, "lines": [{"frequency_cm-1": 18, "symmetry": "B (⊥ b)", "relative_intensity": 0, "raman_active": true, "kinetic_energy": "F 83%"}, {"frequency_cm-1": 42, "symmetry": "B (⊥ b)", "relative_intensity": 0, "raman_active": true, "kinetic_energy": "Ba 38%, F 34%, Cu 24%"}, {"frequency_cm-1": 42, "symmetry": "A (∥ b)", "relative_intensity": 0, "raman_active": true, "kinetic_energy": "Ba 53%, F 27%, Cu 16%"}, {"frequency_cm-1": 53, "symmetry": "A (∥ b)", "relative_intensity": 0, "raman_active": true, "kinetic_energy": "Ba 63%, F 27%"}, {"frequency_cm-1": 54, "symmetry": "B (⊥ b)", "relative_intensity": 0, "raman_active": true, "kinetic_energy": "Ba 66%, F 28%"}, {"frequency_cm-1": 64, "symmetry": "A (∥ b)", "relative_intensity": 0, "raman_active": true, "kinetic_energy": "F 72%, Ba 25%"}, {"frequency_cm-1": 71, "symmetry": "B (⊥ b)", "relative_intensity": 2, "raman_active": true, "kinetic_energy": "Ba 64%, F 27%"}, {"frequency_cm-1": 73, "symmetry": "A (∥ b)", "relative_intensity": 2, "raman_active": true, "kinetic_energy": "Ba 64%, F 23%"}, {"frequency_cm-1": 75, "symmetry": "A (∥ b)", "relative_intensity": 0, "raman_active": true, "kinetic_energy": "Ba 58%, F 31%"}, {"frequency_cm-1": 77, "symmetry": "A (∥ b)", "relative_intensity": 0, "raman_active": true, "kinetic_energy": "Ba 51%, F 25%, Cu 22%"}, {"frequency_cm-1": 78, "symmetry": "B (⊥ b)", "relative_intensity": 1, "raman_active": true, "kinetic_energy": "Ba 74%, F 17%"}, {"frequency_cm-1": 80, "symmetry": "B (⊥ b)", "relative_intensity": 2, "raman_active": true, "kinetic_energy": "Ba 70%, F 23%"}, {"frequency_cm-1": 81, "symmetry": "A (∥ b)", "relative_intensity": 0, "raman_active": true, "kinetic_energy": "Ba 47%, F 32%, Cu 18%"}, {"frequency_cm-1": 85, "symmetry": "A (∥ b)", "relative_intensity": 0, "raman_active": true, "kinetic_energy": "Ba 48%, F 35%, Cu 15%"}, {"frequency_cm-1": 86, "symmetry": "B (⊥ b)", "relative_intensity": 9, "raman_active": true, "kinetic_energy": "Ba 58%, F 26%"}, {"frequency_cm-1": 90, "symmetry": "A (∥ b)", "relative_intensity": 1, "raman_active": true, "kinetic_energy": "Ba 66%, F 21%"}, {"frequency_cm-1": 92, "symmetry": "B (⊥ b)", "relative_intensity": 12, "raman_active": true, "kinetic_energy": "Ba 65%, F 24%"}, {"frequency_cm-1": 93, "symmetry": "A (∥ b)", "relative_intensity": 0, "raman_active": true, "kinetic_energy": "Ba 59%, F 32%"}, {"frequency_cm-1": 95, "symmetry": "B (⊥ b)", "relative_intensity": 11, "raman_active": true, "kinetic_energy": "Ba 50%, F 31%, Cu 18%"}, {"frequency_cm-1": 97, "symmetry": "B (⊥ b)", "relative_intensity": 13, "raman_active": true, "kinetic_energy": "F 51%, Ba 27%, Cu 19%"}, {"frequency_cm-1": 100, "symmetry": "A (∥ b)", "relative_intensity": 3, "raman_active": true, "kinetic_energy": "F 68%, Ba 18%"}, {"frequency_cm-1": 105, "symmetry": "B (⊥ b)", "relative_intensity": 9, "raman_active": true, "kinetic_energy": "F 45%, Ba 45%"}, {"frequency_cm-1": 105, "symmetry": "B (⊥ b)", "relative_intensity": 7, "raman_active": true, "kinetic_energy": "F 59%, Ba 25%"}, {"frequency_cm-1": 105, "symmetry": "B (⊥ b)", "relative_intensity": 4, "raman_active": true, "kinetic_energy": "Ba 50%, F 39%"}, {"frequency_cm-1": 106, "symmetry": "A (∥ b)", "relative_intensity": 3, "raman_active": true, "kinetic_energy": "F 59%, Ba 38%"}, {"frequency_cm-1": 110, "symmetry": "A (∥ b)", "relative_intensity": 0, "raman_active": true, "kinetic_energy": "F 68%, Cu 18%"}, {"frequency_cm-1": 113, "symmetry": "A (∥ b)", "relative_intensity": 1, "raman_active": true, "kinetic_energy": "Ba 48%, F 37%"}, {"frequency_cm-1": 116, "symmetry": "B (⊥ b)", "relative_intensity": 16, "raman_active": true, "kinetic_energy": "F 46%, Ba 35%, Cu 16%"}, {"frequency_cm-1": 116, "symmetry": "A (∥ b)", "relative_intensity": 22, "raman_active": true, "kinetic_energy": "F 57%, Ba 31%"}, {"frequency_cm-1": 124, "symmetry": "A (∥ b)", "relative_intensity": 0, "raman_active": true, "kinetic_energy": "F 57%, Ba 27%"}, {"frequency_cm-1": 127, "symmetry": "B (⊥ b)", "relative_intensity": 16, "raman_active": true, "kinetic_energy": "F 61%, Cu 27%"}, {"frequency_cm-1": 131, "symmetry": "A (∥ b)", "relative_intensity": 15, "raman_active": true, "kinetic_energy": "F 39%, Cu 33%, Ba 26%"}, {"frequency_cm-1": 132, "symmetry": "B (⊥ b)", "relative_intensity": 0, "raman_active": true, "kinetic_energy": "F 64%, Cu 25%"}, {"frequency_cm-1": 132, "symmetry": "A (∥ b)", "relative_intensity": 10, "raman_active": true, "kinetic_energy": "F 72%"}, {"frequency_cm-1": 135, "symmetry": "A (∥ b)", "relative_intensity": 4, "raman_active": true, "kinetic_energy": "F 62%, Ba 23%"}, {"frequency_cm-1": 135, "symmetry": "B (⊥ b)", "relative_intensity": 14, "raman_active": true, "kinetic_energy": "Cu 46%, F 38%"}, {"frequency_cm-1": 143, "symmetry": "A (∥ b)", "relative_intensity": 0, "raman_active": true, "kinetic_energy": "F 49%, Ba 25%, Cu 24%"}, {"frequency_cm-1": 144, "symmetry": "B (⊥ b)", "relative_intensity": 5, "raman_active": true, "kinetic_energy": "F 83%"}, {"frequency_cm-1": 152, "symmetry": "B (⊥ b)", "relative_intensity": 4, "raman_active": true, "kinetic_energy": "F 62%, Cu 22%"}, {"frequency_cm-1": 152, "symmetry": "A (∥ b)", "relative_intensity": 6, "raman_active": true, "kinetic_energy": "F 74%, Cu 17%"}, {"frequency_cm-1": 157, "symmetry": "B (⊥ b)", "relative_intensity": 8, "raman_active": true, "kinetic_energy": "F 78%, Ba 16%"}, {"frequency_cm-1": 169, "symmetry": "B (⊥ b)", "relative_intensity": 5, "raman_active": true, "kinetic_energy": "F 90%"}, {"frequency_cm-1": 169, "symmetry": "A (∥ b)", "relative_intensity": 0, "raman_active": true, "kinetic_energy": "F 80%"}, {"frequency_cm-1": 172, "symmetry": "B (⊥ b)", "relative_intensity": 14, "raman_active": true, "kinetic_energy": "F 74%, Cu 16%"}, {"frequency_cm-1": 175, "symmetry": "A (∥ b)", "relative_intensity": 6, "raman_active": true, "kinetic_energy": "F 68%, Cu 24%"}, {"frequency_cm-1": 179, "symmetry": "A (∥ b)", "relative_intensity": 5, "raman_active": true, "kinetic_energy": "F 51%, Cu 41%"}, {"frequency_cm-1": 180, "symmetry": "B (⊥ b)", "relative_intensity": 3, "raman_active": true, "kinetic_energy": "F 72%"}, {"frequency_cm-1": 183, "symmetry": "B (⊥ b)", "relative_intensity": 11, "raman_active": true, "kinetic_energy": "F 75%, Cu 23%"}, {"frequency_cm-1": 185, "symmetry": "A (∥ b)", "relative_intensity": 0, "raman_active": true, "kinetic_energy": "F 81%"}, {"frequency_cm-1": 187, "symmetry": "B (⊥ b)", "relative_intensity": 7, "raman_active": true, "kinetic_energy": "F 48%, Cu 30%, Ba 18%"}, {"frequency_cm-1": 189, "symmetry": "B (⊥ b)", "relative_intensity": 0, "raman_active": true, "kinetic_energy": "F 85%"}, {"frequency_cm-1": 193, "symmetry": "A (∥ b)", "relative_intensity": 0, "raman_active": true, "kinetic_energy": "F 80%"}, {"frequency_cm-1": 194, "symmetry": "A (∥ b)", "relative_intensity": 8, "raman_active": true, "kinetic_energy": "F 65%, Cu 22%"}, {"frequency_cm-1": 196, "symmetry": "B (⊥ b)", "relative_intensity": 0, "raman_active": true, "kinetic_energy": "F 84%"}, {"frequency_cm-1": 205, "symmetry": "A (∥ b)", "relative_intensity": 1, "raman_active": true, "kinetic_energy": "F 89%"}, {"frequency_cm-1": 208, "symmetry": "A (∥ b)", "relative_intensity": 0, "raman_active": true, "kinetic_energy": "F 91%"}, {"frequency_cm-1": 209, "symmetry": "B (⊥ b)", "relative_intensity": 10, "raman_active": true, "kinetic_energy": "F 92%"}, {"frequency_cm-1": 210, "symmetry": "B (⊥ b)", "relative_intensity": 0, "raman_active": true, "kinetic_energy": "F 94%"}, {"frequency_cm-1": 219, "symmetry": "A (∥ b)", "relative_intensity": 0, "raman_active": true, "kinetic_energy": "F 76%, Cu 22%"}, {"frequency_cm-1": 220, "symmetry": "B (⊥ b)", "relative_intensity": 0, "raman_active": true, "kinetic_energy": "F 80%, Cu 16%"}, {"frequency_cm-1": 221, "symmetry": "A (∥ b)", "relative_intensity": 0, "raman_active": true, "kinetic_energy": "F 97%"}, {"frequency_cm-1": 224, "symmetry": "B (⊥ b)", "relative_intensity": 0, "raman_active": true, "kinetic_energy": "F 84%"}, {"frequency_cm-1": 232, "symmetry": "A (∥ b)", "relative_intensity": 1, "raman_active": true, "kinetic_energy": "F 95%"}, {"frequency_cm-1": 233, "symmetry": "B (⊥ b)", "relative_intensity": 3, "raman_active": true, "kinetic_energy": "F 95%"}, {"frequency_cm-1": 234, "symmetry": "A (∥ b)", "relative_intensity": 3, "raman_active": true, "kinetic_energy": "F 93%"}, {"frequency_cm-1": 244, "symmetry": "A (∥ b)", "relative_intensity": 1, "raman_active": true, "kinetic_energy": "F 96%"}, {"frequency_cm-1": 247, "symmetry": "B (⊥ b)", "relative_intensity": 1, "raman_active": true, "kinetic_energy": "F 97%"}, {"frequency_cm-1": 252, "symmetry": "A (∥ b)", "relative_intensity": 0, "raman_active": true, "kinetic_energy": "F 91%"}, {"frequency_cm-1": 256, "symmetry": "B (⊥ b)", "relative_intensity": 0, "raman_active": true, "kinetic_energy": "F 94%"}, {"frequency_cm-1": 258, "symmetry": "A (∥ b)", "relative_intensity": 0, "raman_active": true, "kinetic_energy": "F 91%"}, {"frequency_cm-1": 268, "symmetry": "A (∥ b)", "relative_intensity": 12, "raman_active": true, "kinetic_energy": "F 89%"}, {"frequency_cm-1": 269, "symmetry": "B (⊥ b)", "relative_intensity": 17, "raman_active": true, "kinetic_energy": "F 87%"}, {"frequency_cm-1": 280, "symmetry": "A (∥ b)", "relative_intensity": 3, "raman_active": true, "kinetic_energy": "F 93%"}, {"frequency_cm-1": 285, "symmetry": "A (∥ b)", "relative_intensity": 0, "raman_active": true, "kinetic_energy": "F 94%"}, {"frequency_cm-1": 286, "symmetry": "B (⊥ b)", "relative_intensity": 5, "raman_active": true, "kinetic_energy": "F 94%"}, {"frequency_cm-1": 291, "symmetry": "A (∥ b)", "relative_intensity": 15, "raman_active": true, "kinetic_energy": "F 89%"}, {"frequency_cm-1": 294, "symmetry": "B (⊥ b)", "relative_intensity": 1, "raman_active": true, "kinetic_energy": "F 90%"}, {"frequency_cm-1": 295, "symmetry": "B (⊥ b)", "relative_intensity": 3, "raman_active": true, "kinetic_energy": "F 94%"}, {"frequency_cm-1": 297, "symmetry": "A (∥ b)", "relative_intensity": 11, "raman_active": true, "kinetic_energy": "F 85%"}, {"frequency_cm-1": 300, "symmetry": "B (⊥ b)", "relative_intensity": 23, "raman_active": true, "kinetic_energy": "F 90%"}, {"frequency_cm-1": 319, "symmetry": "B (⊥ b)", "relative_intensity": 5, "raman_active": true, "kinetic_energy": "F 91%"}, {"frequency_cm-1": 322, "symmetry": "A (∥ b)", "relative_intensity": 0, "raman_active": true, "kinetic_energy": "F 91%"}, {"frequency_cm-1": 328, "symmetry": "B (⊥ b)", "relative_intensity": 5, "raman_active": true, "kinetic_energy": "F 97%"}, {"frequency_cm-1": 332, "symmetry": "A (∥ b)", "relative_intensity": 29, "raman_active": true, "kinetic_energy": "F 79%, Al 21%"}, {"frequency_cm-1": 333, "symmetry": "A (∥ b)", "relative_intensity": 0, "raman_active": true, "kinetic_energy": "F 97%"}, {"frequency_cm-1": 336, "symmetry": "A (∥ b)", "relative_intensity": 5, "raman_active": true, "kinetic_energy": "F 93%"}, {"frequency_cm-1": 336, "symmetry": "B (⊥ b)", "relative_intensity": 3, "raman_active": true, "kinetic_energy": "F 98%"}, {"frequency_cm-1": 343, "symmetry": "B (⊥ b)", "relative_intensity": 10, "raman_active": true, "kinetic_energy": "F 93%"}, {"frequency_cm-1": 348, "symmetry": "B (⊥ b)", "relative_intensity": 17, "raman_active": true, "kinetic_energy": "F 93%"}, {"frequency_cm-1": 355, "symmetry": "A (∥ b)", "relative_intensity": 2, "raman_active": true, "kinetic_energy": "F 91%"}, {"frequency_cm-1": 357, "symmetry": "B (⊥ b)", "relative_intensity": 9, "raman_active": true, "kinetic_energy": "F 87%"}, {"frequency_cm-1": 360, "symmetry": "A (∥ b)", "relative_intensity": 0, "raman_active": true, "kinetic_energy": "F 97%"}, {"frequency_cm-1": 362, "symmetry": "A (∥ b)", "relative_intensity": 0, "raman_active": true, "kinetic_energy": "F 77%", "motion": "stretches Cu–F"}, {"frequency_cm-1": 363, "symmetry": "B (⊥ b)", "relative_intensity": 6, "raman_active": true, "kinetic_energy": "F 81%", "motion": "stretches Cu–F"}, {"frequency_cm-1": 366, "symmetry": "A (∥ b)", "relative_intensity": 0, "raman_active": true, "kinetic_energy": "F 90%"}, {"frequency_cm-1": 373, "symmetry": "B (⊥ b)", "relative_intensity": 23, "raman_active": true, "kinetic_energy": "F 74%, Al 25%"}, {"frequency_cm-1": 383, "symmetry": "A (∥ b)", "relative_intensity": 14, "raman_active": true, "kinetic_energy": "F 92%"}, {"frequency_cm-1": 387, "symmetry": "A (∥ b)", "relative_intensity": 6, "raman_active": true, "kinetic_energy": "F 80%, Al 17%"}, {"frequency_cm-1": 387, "symmetry": "B (⊥ b)", "relative_intensity": 7, "raman_active": true, "kinetic_energy": "F 90%"}, {"frequency_cm-1": 392, "symmetry": "B (⊥ b)", "relative_intensity": 4, "raman_active": true, "kinetic_energy": "F 86%"}, {"frequency_cm-1": 394, "symmetry": "B (⊥ b)", "relative_intensity": 10, "raman_active": true, "kinetic_energy": "F 91%"}, {"frequency_cm-1": 396, "symmetry": "B (⊥ b)", "relative_intensity": 3, "raman_active": true, "kinetic_energy": "F 85%"}, {"frequency_cm-1": 397, "symmetry": "A (∥ b)", "relative_intensity": 17, "raman_active": true, "kinetic_energy": "F 91%"}, {"frequency_cm-1": 400, "symmetry": "B (⊥ b)", "relative_intensity": 5, "raman_active": true, "kinetic_energy": "F 81%, Al 16%"}, {"frequency_cm-1": 401, "symmetry": "A (∥ b)", "relative_intensity": 4, "raman_active": true, "kinetic_energy": "F 83%, Al 16%"}, {"frequency_cm-1": 404, "symmetry": "A (∥ b)", "relative_intensity": 3, "raman_active": true, "kinetic_energy": "F 81%, Al 19%"}, {"frequency_cm-1": 412, "symmetry": "B (⊥ b)", "relative_intensity": 15, "raman_active": true, "kinetic_energy": "F 88%"}, {"frequency_cm-1": 423, "symmetry": "B (⊥ b)", "relative_intensity": 15, "raman_active": true, "kinetic_energy": "F 84%", "motion": "stretches Cu–F"}, {"frequency_cm-1": 425, "symmetry": "A (∥ b)", "relative_intensity": 0, "raman_active": true, "kinetic_energy": "F 85%", "motion": "stretches Cu–F"}, {"frequency_cm-1": 440, "symmetry": "B (⊥ b)", "relative_intensity": 1, "raman_active": true, "kinetic_energy": "F 96%", "motion": "stretches Al–F"}, {"frequency_cm-1": 459, "symmetry": "B (⊥ b)", "relative_intensity": 25, "raman_active": true, "kinetic_energy": "F 81%", "motion": "stretches Cu–F"}, {"frequency_cm-1": 461, "symmetry": "A (∥ b)", "relative_intensity": 2, "raman_active": true, "kinetic_energy": "F 89%", "motion": "stretches Cu–F"}, {"frequency_cm-1": 467, "symmetry": "B (⊥ b)", "relative_intensity": 15, "raman_active": true, "kinetic_energy": "F 83%", "motion": "stretches Cu–F"}, {"frequency_cm-1": 470, "symmetry": "A (∥ b)", "relative_intensity": 14, "raman_active": true, "kinetic_energy": "F 83%, Al 16%", "motion": "stretches Al–F"}, {"frequency_cm-1": 471, "symmetry": "A (∥ b)", "relative_intensity": 6, "raman_active": true, "kinetic_energy": "F 75%, Cu 24%", "motion": "stretches Cu–F"}, {"frequency_cm-1": 483, "symmetry": "A (∥ b)", "relative_intensity": 0, "raman_active": true, "kinetic_energy": "F 95%", "motion": "stretches Cu–F"}, {"frequency_cm-1": 487, "symmetry": "B (⊥ b)", "relative_intensity": 4, "raman_active": true, "kinetic_energy": "F 94%", "motion": "stretches Cu–F"}, {"frequency_cm-1": 506, "symmetry": "A (∥ b)", "relative_intensity": 0, "raman_active": true, "kinetic_energy": "F 89%", "motion": "stretches Al–F"}, {"frequency_cm-1": 526, "symmetry": "B (⊥ b)", "relative_intensity": 43, "raman_active": true, "kinetic_energy": "F 66%, Cu 33%", "motion": "stretches Cu–F"}, {"frequency_cm-1": 538, "symmetry": "A (∥ b)", "relative_intensity": 12, "raman_active": true, "kinetic_energy": "F 65%, Cu 30%", "motion": "stretches Cu–F"}, {"frequency_cm-1": 549, "symmetry": "B (⊥ b)", "relative_intensity": 3, "raman_active": true, "kinetic_energy": "F 88%", "motion": "stretches Al–F"}, {"frequency_cm-1": 550, "symmetry": "A (∥ b)", "relative_intensity": 6, "raman_active": true, "kinetic_energy": "F 90%", "motion": "stretches Al–F"}, {"frequency_cm-1": 574, "symmetry": "B (⊥ b)", "relative_intensity": 48, "raman_active": true, "kinetic_energy": "F 67%, Al 33%", "motion": "stretches Al–F"}, {"frequency_cm-1": 580, "symmetry": "A (∥ b)", "relative_intensity": 61, "raman_active": true, "kinetic_energy": "F 50%, Al 50%", "motion": "stretches Al–F"}, {"frequency_cm-1": 580, "symmetry": "B (⊥ b)", "relative_intensity": 20, "raman_active": true, "kinetic_energy": "F 51%, Al 48%", "motion": "stretches Al–F"}, {"frequency_cm-1": 582, "symmetry": "A (∥ b)", "relative_intensity": 54, "raman_active": true, "kinetic_energy": "F 63%, Al 37%", "motion": "stretches Al–F"}, {"frequency_cm-1": 590, "symmetry": "B (⊥ b)", "relative_intensity": 3, "raman_active": true, "kinetic_energy": "Al 64%, F 36%", "motion": "stretches Al–F"}, {"frequency_cm-1": 606, "symmetry": "A (∥ b)", "relative_intensity": 22, "raman_active": true, "kinetic_energy": "Al 55%, F 45%", "motion": "stretches Al–F"}, {"frequency_cm-1": 606, "symmetry": "B (⊥ b)", "relative_intensity": 100, "raman_active": true, "kinetic_energy": "F 56%, Al 44%", "motion": "stretches Al–F"}, {"frequency_cm-1": 611, "symmetry": "B (⊥ b)", "relative_intensity": 70, "raman_active": true, "kinetic_energy": "Al 55%, F 45%", "motion": "stretches Al–F"}, {"frequency_cm-1": 616, "symmetry": "B (⊥ b)", "relative_intensity": 48, "raman_active": true, "kinetic_energy": "F 73%, Al 27%", "motion": "stretches Al–F"}, {"frequency_cm-1": 632, "symmetry": "A (∥ b)", "relative_intensity": 0, "raman_active": true, "kinetic_energy": "Al 51%, F 49%", "motion": "stretches Al–F"}, {"frequency_cm-1": 646, "symmetry": "A (∥ b)", "relative_intensity": 1, "raman_active": true, "kinetic_energy": "Al 55%, F 42%", "motion": "stretches Al–F"}, {"frequency_cm-1": 659, "symmetry": "A (∥ b)", "relative_intensity": 0, "raman_active": true, "kinetic_energy": "Al 59%, F 41%", "motion": "stretches Al–F"}, {"frequency_cm-1": 705, "symmetry": "B (⊥ b)", "relative_intensity": 40, "raman_active": true, "kinetic_energy": "Al 61%, F 39%", "motion": "stretches Al–F"}]}, "structure": {"cell": {"a": 7.342, "b": 5.305, "c": 15.983, "beta": 96.51}, "sites": [["Ba", "2a", 0.165, 0, 0.1146], ["Ba", "2a", 0.2532, 0.0716, 0.53], ["Ba", "2a", 0.3111, 0.019, 0.8163], ["Cu", "2a", 0.2157, 0.5481, 0.3047], ["Cu", "2a", 0.4375, 0.0726, 0.3291], ["Al", "2a", 0.0804, 0.5816, 0.6593], ["Al", "2a", 0.33, 0.5256, 0.9755], ["F", "2a", 0.0337, 0.3868, 0.3663], ["F", "2a", 0.0518, 0.6318, 0.2099], ["F", "2a", 0.0571, 0.6328, 0.7675], ["F", "2a", 0.1022, 0.56, 0.5464], ["F", "2a", 0.1379, 0.9282, 0.3623], ["F", "2a", 0.1435, 0.7358, 0.9471], ["F", "2a", 0.1851, 0.2585, 0.956], ["F", "2a", 0.2089, 0.2995, 0.678], ["F", "2a", 0.2925, 0.7644, 0.6707], ["F", "2a", 0.3015, 0.5362, 0.0841], ["F", "2a", 0.367, 0.2534, 0.2307], ["F", "2a", 0.3893, 0.3945, 0.3894], ["F", "2a", 0.4001, 0.5148, 0.8727], ["F", "2a", 0.4057, 0.7614, 0.2632], ["F", "2a", 0.4699, 0.8206, 0.9925], ["F", "2a", 0.4997, 0.4195, 0.5674]], "relaxed_in": "r²SCAN", "starting_structure": "a measured one from the Crystallography Open Database"}, "ground_state": {"method": "r²SCAN", "program": "dft", "energy_above_hull_meV_per_atom": 0, "magnetic_order": "ferrimagnetic"}, "notes_on_the_results": {"notes": ["The Born charges, as means over directions and each element's atoms, are 2.69 for Ba, 2.01 for Cu, 2.89 for Al and −1.12 for F. A line's dipole needn't follow from the mean Born charges, since their principal values run from −1.61 to −0.66 for F.", "The lowest vibration at Γ, at 18 cm⁻¹, is too near zero to tell whether the crystal would distort.", "The remaining notes are on the crystal's structure and ground state.", "Its opposed Cu moments are equal, as in an antiferromagnet, and it counts as ferrimagnetic only because no symmetry relates their sites.", "Without a U, the gap in r²SCAN of a compound with moments on an open d shell can be several times too narrow."]}, "run_times": {"this_property": ["r²SCAN finite-difference Γ-point phonons with their ground state (46 atoms, 32 k-points, spin-polarised): 60 min on 16 vCPUs (AMD EPYC).", "r²SCAN single point with Berry-phase polarisation, 139 runs (46 atoms, 48 k-points, spin-polarised): 54 s to 2.4 min each on 16 vCPUs, summing to 3.0 h.", "HSE06 single point (46 atoms, 8 k-points, spin-polarised): 1.9 min on 16 vCPUs (AMD EPYC).", "HSE06 DFPT permittivity and Born charges with their ground state (46 atoms, 8 k-points, further k-points of its own for the field's response, spin-polarised): 13 min on 32 vCPUs (AMD EPYC).", "Together these used 71 vCPU-hours."]}}